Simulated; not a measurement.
{"formula": "ScPt7Si2", "space_group": "I4/mmm", "property": "orbital make-up of the electronic states", "method": {"name": "r²SCAN, with Löwdin's projections of the states", "program": "our DFT code", "known_error": "In our tests on 61 crystals, our DFT code and VASP agreed within 0.05 eV on a centre and 1 point on a share nine times in ten, but another choice of orbitals often changes a share by 10 to 60% of itself, and typically moves a centre by 0.1 eV, or by 0.3 for an early metal's d and 0.7 for a metal's p."}, "notes": ["Our DFT code projects the states on free atoms' orbitals, made orthogonal by Löwdin's method, and our own script averages over energy, so counts and shares are approximate.", "A shell's centre is the mean energy of the middle 80% of its filled states, over all its element's atoms, and its marks are the means around their 10% and 90% points. Its count includes its share of the bonds, so a formally empty shell has one too.", "Energies are from the Fermi level, and states are counted down to −12 eV, or −17 for Sc 3d and Si 3p. A shell may have gaps between its marks, so its centre is a mean and needn't be a level. Weight in a distant band can pull a mark far out, and the centre too.", "Densities of states are of both spins, and are converged to about 5%, except beside narrow peaks and in dips. Those at the Fermi level are averaged over about 0.1 eV, so beside a steep edge they take in its tail.", "The rest of the states lies in shells that aren't named, such as most elements' outer s, or in no orbital, as between the atoms. Most metals' empty p shells aren't projected on, so their neighbours' counts and shares take in part of that weight.", "The d shell of Sc is wide enough to take in part of the neighbours' states, so its weight in the filled states and at the Fermi level can be too high.", "These states are calculated without spin–orbit coupling, which would split Pt 5d."], "structure": {"cell": {"a": 3.973, "c": 19.752}, "sites": [["Sc", "2a", 0, 0, 0], ["Pt", "2b", 0, 0, 0.5], ["Pt", "4d", 0, 0.5, 0.25], ["Pt", "8g", 0, 0.5, 0.1037], ["Si", "4e", 0, 0, 0.3253]], "relaxed_in": "r²SCAN", "starting_structure": "a calculated one from the Alexandria database"}, "values": {"filled_shells": {"Sc 3d": {"electrons_per_atom": 1.8, "centre_eV": -3.1, "lower_mark_eV": -5.7, "upper_mark_eV": -0.8}, "Pt 5d": {"electrons_per_atom": 9.0, "centre_eV": -3.71, "lower_mark_eV": -6.2, "upper_mark_eV": -1.5}, "Si 3p": {"electrons_per_atom": 2.8, "centre_eV": -5.4, "lower_mark_eV": -7.6, "upper_mark_eV": -1.5}}, "states_at_the_fermi_level_per_eV_per_atom": 0.26, "mean_states_per_eV_per_atom_in_ranges_from_the_fermi_level": {"−1.5 to 0 eV": 0.49, "−0.3 to 0 eV": 0.45, "0 to 0.3 eV": 0.22, "0 to 1.5 eV": 0.26}, "shares_at_the_fermi_level_percent": {"Pt 5d": 55, "Si 3p": 15, "Sc 3d": 6, "the rest": 24}, "states_at_the_fermi_level_per_eV_per_atom_of_its_element": {"Sc 3d": 0.16, "Pt 5d": 0.21, "Si 3p": 0.19}}, "ground_state": {"method": "r²SCAN", "program": "our DFT code", "energy_above_hull_meV_per_atom": 2, "magnetic_order": "none"}, "notes_on_the_results": {"notes": ["Within 1.5 eV of the Fermi level the density of states, per eV and atom and averaged over about 0.1 eV, is highest (0.88) at the lower end of that range. Within 1.5 eV of the Fermi level it is lowest (0.19) at +0.70 eV."]}, "run_times": {"this_property": ["Our DFT code, r²SCAN single point with density of states (10 atoms, 9×9×9 k-mesh, 17×17×17 k-mesh for the density of states): 29 s on 16 vCPUs (AMD EPYC)."]}}